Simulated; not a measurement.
{"formula": "CaRh6Zn5", "space_group": "Immm", "property": "optical response and colour of a metal", "method": {"name": "r²SCAN", "program": "dft", "known_error": "In our tests on 21 metals, its reflectance near 633 nm missed the measured one by 4 percentage points in the median, but by 19 to 28 in copper, TiN and AuAl₂, and in an earlier test by 38 in VN."}, "notes": ["The spectrum is that of independent particles, without local fields or spin–orbit coupling. The free electrons' damping isn't calculated, but taken as 0.1 eV. The transitions between bands are smeared by 0.1 eV, and their lifetimes, which would smooth peaks and dips, are left out.", "A reflectance is a flat surface's at normal incidence, and the colour is that of its mirror reflection in daylight. They and ε are means over polarisations. The film is free-standing and has that mean ε, and the sunlight is AM1.5G. The sphere is far smaller than the wavelength, and a value for a range is a mean over photon energy.", "The lowest plasmon is taken as the first energy at which ε₁ rises through zero with an ε₂ under 2, or under 5 if that zero is sharp. The strongest peak of energy loss can lie far higher. Over 8 eV ε₁ often grazes zero, so the plasmon can be many eV wide, and another zero could have counted. Its energy hasn't been tested against measurement."], "values": {"unscreened_plasma_energy_of_free_electrons_eV": 5.0, "least_unscreened_plasma_energy_over_polarisations_eV": 4.76, "polarisation_of_plasmon_and_onset": "none, as they are those of the mean ε", "lowest_plasmon_eV": 12.56, "interband_onset_eV": null, "reflectance_percent": {"450 nm": 49, "550 nm": 51, "633 nm": 51, "650 nm": 52}, "permittivity_at_633_nm": {"ε1": -2.1, "ε2": 14}, "interband_ε2": {"0.5 eV": 75, "0.75 eV": 30, "1 eV": 23, "1.25 eV": 18, "1.5 eV": 15, "2 eV": 14, "3 eV": 12, "5 eV": 6.5}, "plasmonic_quality_−ε1/ε2_at_633_nm": 0.15, "colour_CIELAB": {"L*": 76, "a*": 0, "b*": 1, "C*": 1}, "sunlight_absorbed_by_an_opaque_piece_percent": 37, "daylight_through_a_10_nm_film_percent": 31, "width_of_hyperbolic_range_eV": 0.0, "absorption_of_a_small_sphere_in_water_um2_per_um3": {"400 to 700 nm": 20, "700 to 1350 nm": 6.6}, "mean_interband_ε2_from_800_to_2500_nm": 27}, "structure": {"cell": {"a": 4.307, "b": 6.146, "c": 12.861}, "sites": [["Ca", "2a", 0, 0, 0], ["Rh", "4h", 0, 0.2254, 0.5], ["Rh", "8l", 0, 0.2641, 0.1746], ["Zn", "2d", 0.5, 0, 0.5], ["Zn", "4i", 0, 0, 0.3299], ["Zn", "4j", 0.5, 0, 0.1601]], "relaxed_in": "r²SCAN", "starting_structure": "a calculated one from the Alexandria database"}, "ground_state": {"method": "r²SCAN", "program": "dft", "energy_above_hull_meV_per_atom": 87, "magnetic_order": "none"}, "notes_on_the_results": {"notes": ["The free electrons' plasma energy is 5.00 eV (5.1 along a, 5.2 along b and 4.8 along c). The mean ε₁ first rises through zero at 4.47 eV, but with an ε₂ of 5.9 that is too damped to count as a plasmon. The lowest zero that is sharp, or has little loss, is the plasmon at 12.56 eV.", "The mean ε₂ of the transitions between bands is already over 1 at 0.3 eV, the lowest energy that is looked at, so no onset is given. A clear window, in which it stays under 1 just above the plasmon, is looked for only where the plasmon lies under 5 eV.", "At 633 nm, depending on the polarisation, it reflects 50% along a, 51% along b and 52% along c, a contrast of 2 points.", "The absorption of a small sphere of it in water has no strong, clear peak between 0.5 and 5 eV, but rises to 54 μm² per μm³ by 5 eV. The sphere's plasmon needs ε₁ near −3.5 and a small ε₂.", "From 6.52 eV to 8 eV, the highest that is looked at, ε₁ is negative for one polarisation and positive for another, and that is the widest of several such stretches. But to count as hyperbolic it has to be larger in size than ε₂ in both, and no such range is 0.05 eV wide. Within that stretch it comes nearest at 7.96 eV, where ε is 0.71 + 3.6i along a, −0.66 + 4.3i along b and −0.26 + 4.8i along c."]}, "run_times": {"this_property": ["r²SCAN single point with independent-particle optics (12 atoms, 360 k-points, 180-point k-mesh for the optics, 176 bands, k·p interpolation between the k-points): 2.2 min on 4 vCPUs (AMD EPYC)."]}}